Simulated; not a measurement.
{"formula": "Hf2ZnAs", "space_group": "P2_1/m", "property": "orbital make-up of the electronic states", "method": {"name": "r²SCAN, with Löwdin's projections of the states", "program": "our DFT code", "known_error": "In our tests on 61 crystals, our DFT code and VASP agreed within 0.05 eV on a centre and 1 point on a share nine times in ten, but another choice of orbitals often changes a share by 10 to 60% of itself, and typically moves a centre by 0.1 eV, or by 0.3 for an early metal's d and 0.7 for a metal's p."}, "notes": ["Our DFT code projects the states on free atoms' orbitals, made orthogonal by Löwdin's method, and our own script averages over energy, so counts and shares are approximate.", "A shell's centre is the mean energy of the middle 80% of its filled states, over all its element's atoms, and its marks are the means around their 10% and 90% points. Its count includes its share of the bonds, so a formally empty shell has one too.", "In our tests against measurement (in arXiv:1505.05245 and arXiv:2007.11150), r²SCAN put the d states of Zn and Cd 1.6 to 3.2 eV too high.", "Energies are from the Fermi level, and states are counted down to −17 eV. A shell may have gaps between its marks, so its centre is a mean and needn't be a level. Weight in a distant band can pull a mark far out, and the centre too.", "Densities of states are of both spins, and are converged to about 5%, except beside narrow peaks and in dips. Those at the Fermi level are averaged over about 0.1 eV, so beside a steep edge they take in its tail.", "The rest of the states lies in shells that aren't named, such as most elements' outer s, or in no orbital, as between the atoms. Most metals' empty p shells aren't projected on, so their neighbours' counts and shares take in part of that weight.", "These states are calculated without spin–orbit coupling, which would split Hf 5d."], "structure": {"cell": {"a": 5.344, "b": 3.742, "c": 7.618, "beta": 110.38}, "sites": [["Hf", "2e", 0.207, 0.25, 0.4306], ["Hf", "2e", 0.2113, 0.25, 0.9241], ["Zn", "2e", 0.6772, 0.25, 0.7941], ["As", "2e", 0.6597, 0.25, 0.2925]], "relaxed_in": "r²SCAN", "starting_structure": "a calculated one from the Alexandria database"}, "values": {"filled_shells": {"Hf 5d": {"electrons_per_atom": 3.4, "centre_eV": -2.32, "lower_mark_eV": -7.1, "upper_mark_eV": -0.4}, "Zn 3d": {"electrons_per_atom": 9.9, "centre_eV": -7.85, "lower_mark_eV": -8.0, "upper_mark_eV": -7.5}, "As 4s": {"electrons_per_atom": 1.5, "centre_eV": -12.58, "lower_mark_eV": -13.3, "upper_mark_eV": -8.1}, "As 4p": {"electrons_per_atom": 3.8, "centre_eV": -4.64, "lower_mark_eV": -7.3, "upper_mark_eV": -2.5}}, "states_at_the_fermi_level_per_eV_per_atom": 0.43, "mean_states_per_eV_per_atom_in_ranges_from_the_fermi_level": {"−1.5 to 0 eV": 0.6, "−0.3 to 0 eV": 0.44, "0 to 0.3 eV": 0.4, "0 to 1.5 eV": 0.36}, "shares_at_the_fermi_level_percent": {"Hf 5d": 86, "As 4p": 3, "Zn 3d": 1, "the rest": 9}, "states_at_the_fermi_level_per_eV_per_atom_of_its_element": {"Hf 5d": 0.75, "Zn 3d": 0.024, "As 4s": 0.008, "As 4p": 0.055}}, "ground_state": {"method": "r²SCAN", "program": "our DFT code", "energy_above_hull_meV_per_atom": 62, "magnetic_order": "none"}, "notes_on_the_results": {"notes": ["Within 1.5 eV of the Fermi level the density of states, per eV and atom and averaged over about 0.1 eV, is highest (0.90) at −1.40 eV. It stays above half of that from −1.88 to −0.38 eV, which reaches beyond those 1.5 eV. Within 1.5 eV of the Fermi level it is lowest (0.24) at +0.75 eV."]}, "run_times": {"this_property": ["Our DFT code, r²SCAN single point with density of states (8 atoms, 350 k-points, 2,106-point k-mesh for the density of states): 41 s on 16 vCPUs (AMD EPYC)."]}}